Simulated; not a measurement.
{"formula": "Ag2InGaSe4", "space_group": "I-4", "property": "electric field gradients and quadrupole couplings", "method": {"name": "r²SCAN+rVV10", "program": "dft", "known_error": "In our tests on 74 crystals, 83 quadrupole couplings of various elements lay typically 10% from the measured ones, and within 25% four times in five, though small ones can be far off."}, "notes": ["The gradients are for atoms at rest. Vzz is the tensor's principal value of largest size. A coupling is the size of eQVzz/h, for the isotope's tabulated quadrupole moment Q (Stone, IAEA, INDC(NDS)-0833, 2021). A site's number counts its element's sites in the structure's order.", "Spin–orbit coupling is left out, which can move the gradients at and beside In. In our tests it moved some heavy elements' by next to nothing, and Bi's in Bi₂Se₃ by over half.", "The remaining notes are on the crystal's structure and ground state.", "r²SCAN+rVV10 puts Cu's and Ag's filled d levels too high, so such a compound's gap is typically 0.6 to 1.1 eV too narrow, and can close."], "values": {"sites": {"Ag1": {"Vzz_1e21_V_per_m2": 1.57, "asymmetry": 0.0}, "Ag2": {"Vzz_1e21_V_per_m2": 5.29, "asymmetry": 0.0}, "In": {"Vzz_1e21_V_per_m2": -0.78, "asymmetry": 0.0, "isotope": "115In", "quadrupole_coupling_size_MHz": 14.5, "highest_NQR_line_MHz": 2.42}, "Ga": {"Vzz_1e21_V_per_m2": 0.28, "asymmetry": 0.0, "Vzz_axis": "along c", "isotope": "69Ga", "quadrupole_coupling_size_MHz": 1.14, "highest_NQR_line_MHz": 0.572}, "Se": {"Vzz_1e21_V_per_m2": -17.1, "asymmetry": 0.78}}}, "structure": {"cell": {"a": 6.051, "c": 11.37}, "sites": [["Ag", "2a", 0, 0, 0], ["Ag", "2c", 0, 0.5, 0.25], ["In", "2b", 0, 0, 0.5], ["Ga", "2d", 0, 0.5, 0.75], ["Se", "8g", 0.2316, 0.2642, 0.6312]], "relaxed_in": "r²SCAN+rVV10", "starting_structure": "a calculated one from the Materials Project"}, "ground_state": {"method": "r²SCAN+rVV10", "program": "dft", "energy_above_hull_meV_per_atom": 1, "magnetic_order": "none"}, "notes_on_the_results": {"notes": ["By Löwdin's projections, Ga's p orbital along the axis of Vzz holds 0.57 electrons, and the two across it 0.57 each on average. These counts move charge from anions to cations, so they compare only between sites with like neighbours, and to about 0.03 electron. So small an imbalance says little about the gradient."]}, "run_times": {"this_property": ["r²SCAN+rVV10 single point with electric field gradients (8 atoms, 200 k-points): 15 s on 4 vCPUs (AMD EPYC).", "r²SCAN+rVV10 single point (8 atoms, 200 k-points): 47 s on 4 vCPUs (Intel Xeon).", "Together these used 4.1 vCPU-minutes."]}}